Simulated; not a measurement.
{"formula": "Cr3B4", "space_group": "Immm", "property": "relaxed structure and ground state", "method": {"name": "rVV10", "program": "VASP 6.6.1", "in_general": "The crystal is relaxed with density functional theory in VASP, a plane-wave PAW code, using rVV10, a nonlocal van der Waals functional, with spin. DFT starts from a learned potential's guess (PET-MAD or PET-OMat) where that lies near the starting structure, and from the starting structure too where the guess goes far. A few collinear magnetic orders are tried wherever a moment survives, and the relaxation keeps the starting symmetry unless such an order lowers it. All this is at 0 K, for perfectly ordered crystals, without zero-point energy, spin–orbit coupling or a Hubbard U. VASP gives the energies, forces and stresses, and our own optimiser moves the atoms and the cell, with the stress corrected for the finite cutoff."}, "structure": {"cell": {"a": 2.943, "b": 2.93, "c": 13.04}, "sites": [["Cr", "2a", 0, 0, 0], ["Cr", "4j", 0.5, 0, 0.186], ["B", "4i", 0, 0, 0.4337], ["B", "4j", 0.5, 0, 0.3605]], "relaxed_in": "rVV10", "starting_structure": "a measured one from the Crystallography Open Database", "before_relaxation": {"space_group": "Immm", "cell": {"a": 2.952, "b": 2.986, "c": 13.02}, "sites": [["Cr", "2a", 0, 0, 0], ["Cr", "4j", 0.5, 0, 0.1861], ["B", "4i", 0, 0, 0.4351], ["B", "4j", 0.5, 0, 0.3607]]}}, "values": {"volume_Å3_per_atom": 8.03, "density_g_per_cm3": 5.88, "formation_energy_eV_per_atom": -0.398, "band_gap_eV": 0.0, "magnetic_order": "none"}, "measured": ["Measured at an unlisted temperature: a = 2.952 Å, b = 2.986 Å and c = 13.020 Å (Acta Chemica Scandinavica, 1961; COD 1511725). The relaxed volume is 2.0% smaller. In the measured cell, the relaxed fractional coordinates put every atom within 0.02 Å of its measured place."], "notes_on_the_results": {"notes": ["Relaxed Cr₃B₄: space group Immm, 7 atoms in the primitive cell, 8.03 Å³ per atom, 5.88 g/cm³", "Neighbours: Cr1 has 12 B (8 at 2.25 and 4 at 2.34 Å) and 8 Cr (4 at 2.84, 2 at 2.93 and 2 at 2.94 Å). Cr2 has 7 B (2 at 2.14, 4 at 2.16 and 1 at 2.28 Å) and 10 Cr at 2.66 to 2.94 Å. B1 has 3 B (1 at 1.73 and 2 at 1.75 Å) and 6 Cr (2 at 2.14 and 4 at 2.25 Å). B2 has 2 B at 1.75 Å (114° apart) and 7 Cr (4 at 2.16, 1 at 2.28 and 2 at 2.34 Å).", "Formation energy: −0.398 eV per atom, from antiferromagnetic bcc Cr (space group Im-3m) and α-rhombohedral B (space group R-3m).", "Magnetism: no moments. No lower state came from starting with parallel or opposed spins.", "Band gap (rVV10): none, so it is a metal. The density of states at the Fermi level, averaged over about 0.1 eV, is 0.68 per eV per atom."]}, "run_times": {"this_calculation": ["VASP, rVV10 single point, 23 runs: from 28 s (7 atoms, 480 k-points, light settings) to 8.0 min (14 atoms, 240 k-points, spin-polarised, light settings) on 16 vCPUs, summing to 52 min.", "The learned potential PET-OMat, finite-difference Hessian to precondition DFT's relaxation, 5 runs: from 9 s (7 atoms) to 12 s (14 atoms) on 4 vCPUs (AMD EPYC), summing to 55 s.", "VASP, rVV10 relaxation, 5 runs: from 1.8 min (7 atoms, 384 k-points, 3 steps) to 36 min (14 atoms, 192 k-points, spin-polarised, 7 steps) on 16 vCPUs (AMD EPYC), summing to 69 min.", "VASP, rVV10 single point with band energies (7 atoms, 800 k-points, bands at 327 k-points): 81 s on 16 vCPUs (Intel Xeon).", "Together these used 33 vCPU-hours."]}}